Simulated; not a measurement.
{"formula": "Al2O3", "crystal": "Al2O3", "space_group": "R-3c", "property": "how much a point defect lowers the lattice thermal conductivity", "of": {"defect": "C on O's site", "site": "18e (0.3063, 0, 0.25)", "charge": -2, "unpaired_electrons": 0, "guest's_distance_from_that_site_in_r²SCAN_Å": 0.01, "masses_amu": {"C": 12.0, "O": 16.0}, "1e20_per_cm3_as_percent_of_the_atoms": 0.085}, "series": ["Defects on O's site in Al2O3, at a charge of −2, as scatterers of heat", "C on O's site in Al2O3, at each charge, as a scatterer of heat", "C on O's site in different crystals, at a charge of −2, as a scatterer of heat"], "method": {"programs": "VASP 6.6.1 for the forces, phono3py 4.13 for three-phonon scattering and the Boltzmann equation, FourPhonon 1.3 for four-phonon scattering, and our own scripts for the sum over the three lowest branches, isotope scattering (by Tamura's formula), relaxations, force constants and T-matrix", "steps": ["The defect's spin and starting structure were taken from a separate search of ours in VASP, among several structures. By that search's energies in r²SCAN, set against HSE06's band edges, this is its stable charge for Fermi levels from 5.85 to 8.11 eV above the valence-band top, in a gap of 8.11 eV.", "It was relaxed in r²SCAN in supercells of 80 and 160 sites, and from r²SCAN's structure in HSE06 and in PBEsol in 80, each at that method's own lattice constants, in a uniform background charge. Its distances and stretching constants are given for the large supercell in r²SCAN, and for the small one in the other two.", "In each of those, force constants were calculated for the guest and its first neighbours, and for any far-moved or spin-bearing atoms and their neighbours, by moves of ±0.02 Å, with symmetry used for equivalent atoms. In r²SCAN's small supercell that was done for the nearest 17 atoms, out to about the second neighbours, and every method takes the outer ones' part from there. HSE06 and PBEsol take the change from the small supercell to the large one from r²SCAN. Further out, to about 8 Å, the change in the force constants comes from the defect's strain and the pure crystal's third-order constants.", "Each phonon's rate of scattering is the T-matrix's, which holds to all orders for one defect in an endless crystal (after Mingo and others, 2010). It's averaged over the defect's orientations, multiplied by the concentration, and added to the phonon's other rates. A rate that is given for a frequency is a weighted mean over the phonons within about 12% of it, each scaled to it as the fourth power (or within about 20% and as the square, for the pure crystal's). So near a sharp resonance it can be far from the rate at that very frequency. Mass and bonds interfere, so their separate parts don't add up to the whole. A resonance here is a frequency at which one scattering channel's phase shift rises through an odd multiple of π/2, where that channel scatters as strongly as it can. It may be sharp or very broad, and is counted only if the shift goes on by at least 0.1π before it falls back. The shifts are found with the crystal's spectrum smoothed over about 0.2% of its highest frequency, so a resonance that needs a sharper feature of that spectrum, such as a flat band's edge, isn't counted. In 200 tests on coarser grids of frequencies and wavevectors, 96% gave the same result within 3%. In the others the lowest resonance moved by up to 60%, or was found on only one grid.", "The pure crystal was relaxed in each method, at 0 K and with no thermal expansion. HSE06's was relaxed in r²SCAN with the hybrid's change in the forces and stress added, as found in a supercell of 80 atoms.", "Its harmonic force constants come from moving each atom by ±0.02 Å, in r²SCAN in a supercell of 160 atoms. HSE06's and PBEsol's are those, plus the method's own difference from r²SCAN in 80 atoms. Each supercell has one k-point, away from Γ, and a cutoff of 420 eV. The dipoles' long-range part has VASP's Born charges in PBEsol, and the electronic permittivity in r²SCAN from our DFT code. It's multiplied by 1.01 in HSE06 and 0.92 in PBEsol, as fitted to their distant force constants.", "Its third- and fourth-order constants were fitted to the forces in small, randomly shaken supercells, in r²SCAN and in PBEsol. HSE06 has no fit of its own. It takes r²SCAN's, with the third order multiplied by 0.99, the ratio of the two methods' cubic forces in one shaken supercell.", "The conductivity is the lattice's alone, with three-phonon, four-phonon and natural isotope scattering, and is a mean over directions unless one is named. Relaxation times were summed over a mesh of 2,535 wavevectors, except in the three lowest branches, which our own script summed over 6,000 distinct ones that crowd towards Γ. There the three- and four-phonon rates are interpolated, with the three-phonon ones near Γ calculated on meshes two and four times as fine. For longer waves than were calculated, both are taken to fall as the square of the frequency. What the full solution of the Boltzmann equation adds to the relaxation times' result was taken from a mesh of 441 wavevectors, and the tunnelling between branches was added."], "known_error": "This method missed our pass mark against measurements at 300 K. For 11 impurities that give few free carriers, r²SCAN's added thermal resistivity is typically off by a factor of 1.6, either way, where the mark was 1.5. The worst three are off by 2.5 to 3, and the conductivity itself typically by 22%. Of 21 pairs of their samples that differ clearly, 15 are in the right order. A twelfth impurity gave no result. No oxide is in that check. It's much worse for dopants that give free carriers. For five in Si, 3C-SiC and GaN, the measured added resistivity is typically four times r²SCAN's, and can be far more, probably because the carriers' own scattering is left out. So these values aren't those of a crystal with that many free carriers. The change in the force constants is cut off beyond the nearest atoms, in every method alike. Against r²SCAN's own forces for a frozen sound wave, on ten dopants, that put the bonds' part of the scattering off by about 10% in the middle of the acoustic band, and by a typical factor of 1.5 (2.7 at worst) at the lowest frequencies tested, either way. Against published calculations of 12 defects, r²SCAN's added resistivity is within 40% for nine. For three shallow dopants it's about two to four times smaller than theirs, which we haven't explained."}, "results": {"r²SCAN": {"mean_conductivity_at_300_K_without_free_carriers_W_per_m_K": {"pure": 38.8, "1e17 per cm³": 38.8, "1e18 per cm³": 38.8, "1e19 per cm³": 38.1, "1e20 per cm³": 33.4, "1e21 per cm³": 21.1}, "defects_per_cm3_that_lower_it_by": {"a tenth": 6.5e+19, "half": "over 1e21"}, "with_1e20_defects_per_cm3": {"fall_at_300_K_percent": 14, "added_thermal_resistivity_at_300_K_m_K_per_kW": 4.2, "conductivity_at_300_K_with_part_of_the_scattering_W_per_m_K": {"the change of mass alone": 38.7, "the change of the bonds alone": 33.3}, "other_conductivities_W_per_m_K": {"across c, at 300 K": {"pure": 38.9, "with_defects": 33.5}, "along c, at 300 K": {"pure": 38.7, "with_defects": 33.2}, "at 200 K": {"pure": 76.0, "with_defects": 59.9}, "at 400 K": {"pure": 26.5, "with_defects": 23.9}, "at 600 K": {"pure": 16.7, "with_defects": 15.7}, "with boundaries that limit free paths to 20 nm, at 300 K": {"pure": 13.3, "with_defects": 11.4}, "with boundaries that limit free paths to 100 nm, at 300 K": {"pure": 22.5, "with_defects": 18.7}, "with boundaries that limit free paths to 1000 nm, at 300 K": {"pure": 32.2, "with_defects": 27.1}}, "below_which_half_of_the_heat_is_carried_by_relaxation_times_at_300_K": {"frequency_THz": {"pure": 5.1}, "free_path_nm": {"pure": 53}}, "mean_scattering_rates_of_phonons_at_300_K_per_ns": {"2 THz": {"by_the_defects": 0.42, "by_their_mass_alone": 0.0015, "by_their_bonds_alone": 0.42, "in_the_pure_crystal": 33}, "3 THz": {"by_the_defects": 2.1, "by_their_mass_alone": 0.0073, "by_their_bonds_alone": 2.2, "in_the_pure_crystal": 75}, "4 THz": {"by_the_defects": 7.4, "by_their_mass_alone": 0.023, "by_their_bonds_alone": 7.6, "in_the_pure_crystal": 130}, "6 THz": {"by_the_defects": 110, "by_their_mass_alone": 0.11, "by_their_bonds_alone": 110, "in_the_pure_crystal": 260}, "8 THz": {"by_the_defects": 140, "by_their_mass_alone": 0.27, "by_their_bonds_alone": 150, "in_the_pure_crystal": 360}, "12 THz": {"by_the_defects": 170, "by_their_mass_alone": 5.4, "by_their_bonds_alone": 170, "in_the_pure_crystal": 350}}}, "lowest_resonance": {"frequency_THz": 6.4}, "the_guest's_neighbours": [{"to": "2 Al", "distance_Å": 1.82, "stretching_constant_eV_per_Å2": 18.5}, {"to": "2 Al", "distance_Å": 1.88, "stretching_constant_eV_per_Å2": 12.7}], "O's_neighbours_in_the_pure_crystal": [{"to": "2 Al", "distance_Å": 1.85, "stretching_constant_eV_per_Å2": 6.7}, {"to": "2 Al", "distance_Å": 1.97, "stretching_constant_eV_per_Å2": 1.5}], "principal_stiffnesses_against_moving_that_atom_alone_eV_per_Å2": {"C": [16.9, 36.5, 45.9], "O in the pure crystal": [12.8, 19.9, 25.5]}}, "HSE06": {"mean_conductivity_at_300_K_without_free_carriers_W_per_m_K": {"pure": 36.7, "1e17 per cm³": 36.7, "1e18 per cm³": 36.6, "1e19 per cm³": 36.0, "1e20 per cm³": 31.7, "1e21 per cm³": 20.0}, "defects_per_cm3_that_lower_it_by": {"a tenth": 6.8e+19, "half": "over 1e21"}, "with_1e20_defects_per_cm3": {"fall_at_300_K_percent": 14, "added_thermal_resistivity_at_300_K_m_K_per_kW": 4.3, "conductivity_at_300_K_with_part_of_the_scattering_W_per_m_K": {"the change of mass alone": 36.6, "the change of the bonds alone": 31.6}, "other_conductivities_W_per_m_K": {"across c, at 300 K": {"pure": 36.7, "with_defects": 31.8}, "along c, at 300 K": {"pure": 36.6, "with_defects": 31.5}, "at 200 K": {"pure": 71.3, "with_defects": 56.4}, "at 400 K": {"pure": 25.2, "with_defects": 22.7}, "at 600 K": {"pure": 15.9, "with_defects": 15.0}, "with boundaries that limit free paths to 20 nm, at 300 K": {"pure": 12.9, "with_defects": 11.1}, "with boundaries that limit free paths to 100 nm, at 300 K": {"pure": 21.5, "with_defects": 18.0}, "with boundaries that limit free paths to 1000 nm, at 300 K": {"pure": 30.5, "with_defects": 25.8}}, "below_which_half_of_the_heat_is_carried_by_relaxation_times_at_300_K": {"frequency_THz": {"pure": 5.1}, "free_path_nm": {"pure": 51}}, "mean_scattering_rates_of_phonons_at_300_K_per_ns": {"2 THz": {"by_the_defects": 0.46, "by_their_mass_alone": 0.0015, "by_their_bonds_alone": 0.46, "in_the_pure_crystal": 35}, "3 THz": {"by_the_defects": 2.3, "by_their_mass_alone": 0.0075, "by_their_bonds_alone": 2.4, "in_the_pure_crystal": 80}, "4 THz": {"by_the_defects": 8.2, "by_their_mass_alone": 0.023, "by_their_bonds_alone": 8.5, "in_the_pure_crystal": 140}, "6 THz": {"by_the_defects": 120, "by_their_mass_alone": 0.12, "by_their_bonds_alone": 130, "in_the_pure_crystal": 280}, "8 THz": {"by_the_defects": 140, "by_their_mass_alone": 0.26, "by_their_bonds_alone": 150, "in_the_pure_crystal": 380}, "12 THz": {"by_the_defects": 170, "by_their_mass_alone": 5.7, "by_their_bonds_alone": 170, "in_the_pure_crystal": 380}}}, "lowest_resonance": {"frequency_THz": 6.2}, "the_guest's_neighbours": [{"to": "2 Al", "distance_Å": 1.82, "stretching_constant_eV_per_Å2": 18.4}, {"to": "2 Al", "distance_Å": 1.88, "stretching_constant_eV_per_Å2": 12.7}], "O's_neighbours_in_the_pure_crystal": [{"to": "2 Al", "distance_Å": 1.85, "stretching_constant_eV_per_Å2": 6.4}, {"to": "2 Al", "distance_Å": 1.97, "stretching_constant_eV_per_Å2": 1.4}], "principal_stiffnesses_against_moving_that_atom_alone_eV_per_Å2": {"C": [16.8, 36.4, 45.6], "O in the pure crystal": [12.7, 19.8, 25.4]}}, "PBEsol": {"mean_conductivity_at_300_K_without_free_carriers_W_per_m_K": {"pure": 35.9, "1e17 per cm³": 35.9, "1e18 per cm³": 35.8, "1e19 per cm³": 35.3, "1e20 per cm³": 31.0, "1e21 per cm³": 19.6}, "defects_per_cm3_that_lower_it_by": {"a tenth": 6.7e+19, "half": "over 1e21"}, "with_1e20_defects_per_cm3": {"fall_at_300_K_percent": 14, "added_thermal_resistivity_at_300_K_m_K_per_kW": 4.4, "conductivity_at_300_K_with_part_of_the_scattering_W_per_m_K": {"the change of mass alone": 35.8, "the change of the bonds alone": 30.9}, "other_conductivities_W_per_m_K": {"across c, at 300 K": {"pure": 36.1, "with_defects": 31.3}, "along c, at 300 K": {"pure": 35.5, "with_defects": 30.5}, "at 200 K": {"pure": 69.5, "with_defects": 55.0}, "at 400 K": {"pure": 24.7, "with_defects": 22.3}, "at 600 K": {"pure": 15.6, "with_defects": 14.6}, "with boundaries that limit free paths to 20 nm, at 300 K": {"pure": 12.7, "with_defects": 10.9}, "with boundaries that limit free paths to 100 nm, at 300 K": {"pure": 21.2, "with_defects": 17.7}, "with boundaries that limit free paths to 1000 nm, at 300 K": {"pure": 29.9, "with_defects": 25.3}}, "below_which_half_of_the_heat_is_carried_by_relaxation_times_at_300_K": {"frequency_THz": {"pure": 5.0}, "free_path_nm": {"pure": 49}}, "mean_scattering_rates_of_phonons_at_300_K_per_ns": {"2 THz": {"by_the_defects": 0.46, "by_their_mass_alone": 0.0017, "by_their_bonds_alone": 0.46, "in_the_pure_crystal": 36}, "3 THz": {"by_the_defects": 2.4, "by_their_mass_alone": 0.0083, "by_their_bonds_alone": 2.4, "in_the_pure_crystal": 81}, "4 THz": {"by_the_defects": 8.3, "by_their_mass_alone": 0.026, "by_their_bonds_alone": 8.6, "in_the_pure_crystal": 140}, "6 THz": {"by_the_defects": 120, "by_their_mass_alone": 0.14, "by_their_bonds_alone": 120, "in_the_pure_crystal": 280}, "8 THz": {"by_the_defects": 140, "by_their_mass_alone": 0.3, "by_their_bonds_alone": 150, "in_the_pure_crystal": 360}, "12 THz": {"by_the_defects": 170, "by_their_mass_alone": 6.7, "by_their_bonds_alone": 170, "in_the_pure_crystal": 380}}}, "lowest_resonance": {"frequency_THz": 7.0}, "the_guest's_neighbours": [{"to": "2 Al", "distance_Å": 1.83, "stretching_constant_eV_per_Å2": 17.7}, {"to": "2 Al", "distance_Å": 1.89, "stretching_constant_eV_per_Å2": 12.2}], "O's_neighbours_in_the_pure_crystal": [{"to": "2 Al", "distance_Å": 1.86, "stretching_constant_eV_per_Å2": 6.4}, {"to": "2 Al", "distance_Å": 1.97, "stretching_constant_eV_per_Å2": 1.6}], "principal_stiffnesses_against_moving_that_atom_alone_eV_per_Å2": {"C": [15.3, 34.1, 43.0], "O in the pure crystal": [11.6, 18.5, 23.9]}}}, "agreement": "At 300 K, 1e20 of these defects per cm³ lower the mean conductivity by 14% in r²SCAN, 14% in HSE06 and 14% in PBEsol. So the methods agree closely on the added resistivity, whose largest value is 1.05 times the smallest. Beside that of the O that it replaces, the guest's mean stiffness is 70% higher in r²SCAN, 71% higher in HSE06 and 71% higher in PBEsol. In every method the change of the bonds alone scatters more than that of mass. The lowest resonance is at 6.4 THz in r²SCAN, 6.2 THz in HSE06 and 7.0 THz in PBEsol.", "structure": {"host": {"cell_in_Å": {"r²SCAN": {"a": 4.754, "c": 12.98}, "HSE06": {"a": 4.751, "c": 12.973}, "PBEsol": {"a": 4.773, "c": 13.008}}, "sites_in_r²SCAN": [["Al", "12c", 0.0, 0.0, 0.1482], ["O", "18e", 0.3063, 0.0, 0.25]], "starting_structure": "a measured one from the Crystallography Open Database"}, "the_guest's_place_in_r²SCAN_as_fractions_of_the_cell": [0.304, 0.0, 0.25], "nearby_atoms_in_r²SCAN_in_Å_from_the_guest_with_x_along_a_and_y_in_the_plane_of_a_and_b": [["C", 0.0, 0.0, 0.0], ["Al", 0.93, 1.36, -0.77], ["Al", 0.93, -1.36, 0.77], ["Al", -1.37, 0.05, -1.29], ["Al", -1.37, -0.05, 1.29], ["O", -2.28, 1.33, 0.01], ["O", -2.28, -1.33, -0.01], ["O", -0.55, 1.43, -2.27], ["O", -0.55, -1.43, 2.27], ["O", -0.76, -1.52, -2.23], ["O", -0.76, 1.52, 2.23], ["O", 1.73, 0.13, -2.25], ["O", 1.73, -0.13, 2.25], ["O", 0.2, 2.93, -0.01], ["O", 0.2, -2.93, 0.01], ["O", 2.66, -1.28, 0.01], ["O", 2.66, 1.28, -0.01]]}, "notes": {"on all the methods": ["These values are for this defect alone, spread at random, with no clusters or precipitates. The higher concentrations may be far more than the crystal can dissolve.", "A charged defect comes with free carriers or with other defects that balance its charge, and their own scattering is left out, as is any heat that carriers conduct. For a shallow dopant, the free carriers can scatter more than the dopant does.", "The charge's pull on the ions is included only within the supercell. In 16 tests in r²SCAN, carrying it on to 11 Å by Coulomb's law typically raised the added resistivity by about 10% (from −4 to +21%), so it's probably a little low here, unless other charges screen that pull. The rates at the lowest frequencies typically rose by half, and at most nearly threefold, while some others fell. In 56 more tests it moved the lowest resonance by over 10% in about a tenth, and at most by a factor of two.", "Spin–orbit coupling is left out.", "In r²SCAN, the added resistivity at 1e20 per cm³ changes by 0.29% without the finest mesh of wavevectors, by relaxation times, and by 18% if the second neighbours' own force constants come from the strain alone. So the change in the bonds reaches far, and some of it probably lies beyond the atoms that were moved.", "One of the pure crystal's shear moduli can be found from its long waves in two ways, which elasticity requires to agree. As speeds of sound, they differ by 7% in r²SCAN, probably from errors in the supercell's most distant force constants. ", "The pure crystal's own force constants and scattering rates were calculated once beforehand, in 304 core-hours, which the runs below leave out.", "VASP prints its BRMIX warning once in a charged cell's first, rough run, since that starts from neutral atoms' density. That one is harmless."]}, "run_times": ["r²SCAN relaxation in VASP, 2 runs (80 to 160 atoms): 239 to 776 s each on 16 vCPUs (AMD EPYC).", "r²SCAN force constants in VASP, 3 runs (80 to 160 atoms): 1,057 to 1,986 s each on 16 vCPUs (AMD EPYC, Intel Xeon).", "the change in the force constants, and the supercell's stability, 4 runs: 2 to 3 s each on 4 vCPUs (AMD EPYC).", "the T-matrix, and the Boltzmann equation in phono3py, 3 runs: 180 to 245 s each on 16 vCPUs (AMD EPYC, Intel Xeon).", "the scattering's phase shifts, for any resonances, 3 runs: 63 to 79 s each on 16 vCPUs (Intel Xeon).", "HSE06 relaxation in VASP (80 atoms): 319 s on 16 vCPUs (Intel Xeon).", "HSE06 force constants in VASP (80 atoms): 2,728 s on 16 vCPUs (AMD EPYC).", "PBEsol relaxation in VASP (80 atoms): 68 s on 16 vCPUs (AMD EPYC).", "PBEsol force constants in VASP (80 atoms): 411 s on 16 vCPUs (AMD EPYC)."]}